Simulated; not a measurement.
{"formula": "Ti2IrAl", "space_group": "F-43m", "property": "plasma frequency and Fermi velocity", "method": {"name": "r²SCAN", "program": "The DFT code and BoltzTraP2 26.3.1", "known_error": "In our tests on 28 metals, its plasma frequencies missed the measured ones by 13% in the median and were mostly too high, most of all in the magnets Fe and FeSn, at 1.7 and 2.6 times the measured."}, "notes": ["BoltzTraP2 interpolated the bands from 120 irreducible k-points. The sums over the Fermi surface are at 300 K, without spin–orbit coupling. The plasma frequency is Drude's, unscreened. All electrons are taken to have one mean free path λ, which isn't calculated. Correlations that make electrons heavier are left out.", "These are the figures of the magnetic order that is given, and can change much with that order.", "The remaining notes are on the crystal's structure and ground state.", "r²SCAN can give a metal moments that are too large, or that the real one lacks, and can choose the wrong order."], "structure": {"cell": {"a": 6.223}, "sites": [["Ti", "4a", 0, 0, 0], ["Ti", "4c", 0.25, 0.25, 0.25], ["Ir", "4b", 0.5, 0.5, 0.5], ["Al", "4d", 0.75, 0.75, 0.75]], "relaxed_in": "r²SCAN", "starting_structure": "a calculated one from the Open Quantum Materials Database"}, "values": {"plasma_frequency_eV": 2.75, "rms_fermi_velocity_1e5_m_per_s": 2.8, "resistivity_times_mean_free_path_1e-16_ohm_m2": 19.7, "spin_polarisation_of_current_percent": 100}, "ground_state": {"method": "r²SCAN", "program": "dft", "energy_above_hull_meV_per_atom": 62, "magnetic_order": "ferromagnetic"}, "notes_on_the_results": {"notes": ["The mean plasma frequency is 2.74 eV for the majority spin and 0.08 eV for the minority spin, which add in squares. In these sums the two spins have 0.55 and 0.00 states per eV and atom. With one relaxation time, the current's spin polarisation is 100%, in favour of the majority spin."]}, "run_times": {"this_property": ["r²SCAN single point with band energies, 3 runs (4 atoms, 15×15×15 k-mesh, spin-polarised): from 16 s (bands at 56 k-points) to 28 s (bands at 320 k-points) on 4 vCPUs (AMD EPYC), summing to 66 s.", "BoltzTraP2, band interpolation and Boltzmann transport, 2 runs (4 atoms, 6 bands): 5 s (56 irreducible k-points) and 5 s (120 irreducible k-points) on 4 vCPUs (Intel Xeon).", "Together these used 5.1 vCPU-minutes."]}}